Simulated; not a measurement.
{"formula": "NH4V(NH3)O(PO4)", "space_group": "P2_1", "property": "piezoelectric response", "method": {"name": "r²SCAN+U+rVV10 (U = 1 eV on V), from the Berry phases and stresses of strained cells, the Born charges and the vibrations at Γ, at 0 K, with those charges from Berry phases, and with the electronic permittivity in HSE06, in its magnetic order", "program": "dft", "known_error": "In our tests of r²SCAN on three crystals like wurtzite, d₃₃ was 2 to 20% from the measured one, and a soft crystal's coefficients, or those whose electrons' and atoms' parts largely cancel, can be much further off; none of those tests was on a magnet."}, "notes": ["Perturbation theory here doesn't take r²SCAN with spin, so the electronic permittivity, on which k² and g rest in part, is HSE06's. In our tests HSE06's electronic permittivity was 5% below the measured one in MnO, and 7 to 25% below PBEsol+U's in four oxides. The H nuclei's zero-point motion is left out, and can change the response greatly where a hydrogen bond is short or a group of atoms turns easily.", "The coefficients are the independent ones of one domain, in Voigt's notation, with x along a and y in the plane of a and b. e is for a held strain, and d for a free crystal. Both change sign in the inverted crystal.", "The remaining notes are on the crystal's structure and ground state.", "r²SCAN+U+rVV10 can choose the wrong magnetic order, or give one to a crystal that really has none.", "A U can give moments to a compound with one d electron that really has none, as it does the metal SrVO₃, and VO₂, whose ions really pair."], "caution": "Some of these results are doubtful; see the notes after them.", "structure": {"cell": {"a": 6.727, "b": 4.869, "c": 8.317, "beta": 90.2}, "sites": [["V", "2a", 0.1472, 0, 0.3364], ["P", "2a", 0.1293, 0.9547, 0.7242], ["O", "2a", 0.0323, 0.2818, 0.1894], ["O", "2a", 0.0782, 0.2606, 0.7258], ["O", "2a", 0.1215, 0.8321, 0.5499], ["O", "2a", 0.3283, 0.8575, 0.245], ["O", "2a", 0.3334, 0.9151, 0.7991], ["N", "2a", 0.3351, 0.3103, 0.4396], ["N", "2a", 0.3333, 0.4347, 0.9837], ["H", "2a", 0.2052, 0.4074, 0.0502], ["H", "2a", 0.2607, 0.4808, 0.4775], ["H", "2a", 0.3243, 0.6134, 0.9163], ["H", "2a", 0.3479, 0.2727, 0.9058], ["H", "2a", 0.437, 0.3674, 0.3546], ["H", "2a", 0.4135, 0.2435, 0.537], ["H", "2a", 0.4523, 0.4432, 0.0611]], "relaxed_in": "r²SCAN+U+rVV10 (U = 1 eV on V)", "starting_structure": "a calculated one from the Materials Project"}, "values": {"largest_longitudinal_e_C_per_m2": 0.27, "largest_longitudinal_d_pC_per_N": 5.7, "largest_shear_d_pC_per_N": 11.9, "size_of_hydrostatic_d_pC_per_N": 3.8, "largest_longitudinal_g_mV_m_per_N": 106, "largest_thickness_coupling_k2_percent": 1.8, "largest_shear_thickness_coupling_k2_percent": 3.9, "largest_clamped_film_e31f_C_per_m2": 0.21, "largest_harvesting_figure_GPa": 0.85, "e_C_per_m2": {"e14": 0.06, "e16": -0.17, "e21": -0.26, "e22": -0.15, "e23": -0.13, "e25": 0.0, "e34": -0.1, "e36": 0.02}, "d_pC_per_N": {"d14": 7.0, "d16": -7.6, "d21": -3.9, "d22": -0.2, "d23": 0.2, "d25": 0.5, "d34": -6.4, "d36": 2.8}, "elastic_constants_GPa": {"C11": 66.8, "C12": 37.0, "C13": 37.7, "C22": 90.0, "C23": 30.4, "C33": 61.9, "C44": 20.4, "C55": 26.9, "C66": 32.0, "C15": 2.6, "C25": 5.4, "C35": 7.3, "C46": 10.5}}, "ground_state": {"method": "r²SCAN+U+rVV10", "program": "dft", "energy_above_hull_meV_per_atom": 0, "magnetic_order": "ferromagnetic", "kind_of_order_is_decided_in_this_method": false}, "notes_on_the_results": {"notes": ["The longitudinal e is largest in size along (x, y, z) = (−0.71, 0.66, 0.22), at −0.27 C/m². Of that, +0.12 comes from the electrons with the atoms held, and −0.39 from the atoms' shifts.", "A plate's most nearly longitudinal thickness vibration has a coupling k² of up to 1.8%, with the plate's normal along (x, y, z) = (−0.69, 0.60, 0.40). Along it, the static permittivity with the cell held is 5.9, and the stiffness against stretching is 72 GPa. A shear thickness vibration's k² is up to 3.9%, with the normal along (x, y, z) = (−0.71, 0.00, 0.70). Its motion is along (x, y, z) = (0.00, 1.00, 0.00), with an e of 0.18 C/m² in size and a stiffness at zero field of 15.7 GPa. The static permittivity along that normal is 5.6.", "In a film that its substrate holds in the plane, the transverse coefficient e₃₁,f, which is the charge on its faces for a stretch in the plane, is up to 0.21 C/m² in size, with the film's normal along (x, y, z) = (−0.73, 0.43, 0.53). With that normal, e₃₁,f is +0.21 C/m² for a stretch along (x, y, z) = (0.19, 0.88, −0.44), against +0.02 for one across that. Of the +0.21, −0.35 comes from the electrons with the atoms held, and +0.56 from the atoms' shifts, to which the vibration at 970 cm⁻¹ (64% O and 33% P, by kinetic energy) gives +0.34. The harvesting figure e₃₁,f²/ε is up to 0.85 GPa, with the normal along (x, y, z) = (−0.74, 0.42, 0.53), where the film's relative permittivity is 5.9.", "In size, the largest longitudinal d is 5.7 pC/N, along (x, y, z) = (−0.70, 0.58, 0.42). The largest voltage coefficient g of a plate with electrodes on its faces, which is d over the free crystal's permittivity, both along its normal, is 106 mV m/N, along (x, y, z) = (−0.71, 0.57, 0.41). The largest shear coefficient of any cut is 11.9 pC/N in size, with the field along (x, y, z) = (−0.75, 0.00, 0.66), and the shear in a plane that contains the field. The hydrostatic coefficient, which is the polarisation that an equal pressure on all sides gives, is 3.8 pC/N in size. For a field along the polar axis, in whichever sense gives the larger result, the least of the three principal strain coefficients is −0.3 pC/N. That is no further from zero than its error of 0.8 pC/N, so its sign isn't settled.", "For comparison, the crystal was relaxed again and calculated wholly in PBEsol, with a U of 2.4 eV on V, without dispersion forces. Its volume there is 1.7% larger. Its gap on the k-mesh is then 2.52 eV. That gives a largest longitudinal e of 0.28 C/m² and d of 6.1 pC/N. That relaxation, and any run in PBEsol with phonons or Berry phases, count in this record's times, but not in its values.", "The remaining notes are on the crystal's structure and ground state.", "The magnetic order is undecided, since the lowest states are too close to rank with confidence."]}, "run_times": {"this_property": ["r²SCAN+U+rVV10 finite-difference Γ-point phonons with their ground state (32 atoms, 60 k-points, spin-polarised): 25 min on 16 vCPUs (Intel Xeon).", "r²SCAN+U+rVV10 single point with Berry-phase polarisation, 106 runs (32 atoms, spin-polarised): from 14 s (60 k-points) to 1.7 min (120 k-points) on 16 vCPUs (Intel Xeon), summing to 85 min.", "HSE06 single point (32 atoms, 18 k-points, spin-polarised): 3.5 min on 16 vCPUs (Intel Xeon).", "HSE06 DFPT permittivity and Born charges with their ground state (32 atoms, 18 k-points, further k-points of its own for the field's response, spin-polarised): 4.7 min on 32 vCPUs (Intel Xeon).", "PBEsol+U single point, 2 runs (32 atoms, 36 k-points, spin-polarised): 30 to 44 s each on 4 vCPUs (Intel Xeon).", "PBEsol+U search for the lowest filling of the orbitals (32 atoms, 12 k-points, spin-polarised, light settings): 19 s on 4 vCPUs (Intel Xeon).", "PBEsol+U relaxation, 2 runs (32 atoms, spin-polarised): 37 s (144 k-points, 2 steps) and 46 s (36 k-points, 9 steps) on 16 vCPUs (Intel Xeon).", "PBEsol+U single point with band energies, 3 runs (32 atoms, 144 k-points, spin-polarised): from 17 s (bands at 8 k-points) to 75 s (bands at 87 k-points) on 16 vCPUs (Intel Xeon), summing to 2.2 min.", "PBEsol+U DFPT Γ-point phonons, permittivity and Born charges with their ground state (32 atoms, 60 k-points, further k-points of its own for the field's response, spin-polarised): 3.1 min on 16 vCPUs (Intel Xeon).", "PBEsol+U single point with Berry-phase polarisation, 9 runs (32 atoms, 60 k-points, spin-polarised): 9 to 39 s each on 16 vCPUs (Intel Xeon), summing to 2.9 min.", "Together these used 35 vCPU-hours."]}}